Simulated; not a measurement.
{"formula": "BiInS3", "space_group": "Pnma", "property": "point defect", "of": {"defect": "N on S's site", "site": ["S", "4c", 0.3053, 0.25, 0.7095]}, "method": {"name": "HSE06 supercell at one k-point, with the atoms held where r²SCAN+rVV10 left them after a search in PBEsol, and corrected for its size", "program": "VASP 6.6.1, with our DFT code for the band gap and the permittivities, and pydefect 0.10.1 for the correction", "known_error": "Only two deep acceptors' levels were checked, which were 0.06 and 0.13 eV deeper than measured."}, "notes": ["Charges from +3 to −1 were calculated, in a supercell of 60 atoms whose images lie 10.1 Å apart. There, at one mean-value k-point, away from Γ, VASP relaxed 20 defect structures with PBEsol, and then, with r²SCAN+rVV10, the best at each charge that the defect held. A relaxation stops, often at its first step in the second functional, once it is predicted to gain under 4 meV more in the first or 8 meV in the second, and that gain is counted. One that runs out of steps may have up to 50 meV left. The size correction (after Kumagai and Oba) uses a static permittivity of 18 to 35 by axis. Of three sites it is on the one that is lowest at a charge of −1, by 0.01 and 0.51 eV in PBEsol. Its other charges were started only there, and on another site its levels may differ.", "The remaining notes are on the crystal's structure and ground state.", "Without spin–orbit coupling, the gap in r²SCAN+rVV10 of a compound of Pb, Bi or Po can be far wider than the real one, as it is in PbTe and Bi₂Te₃.", "With spin–orbit coupling a gap in r²SCAN+rVV10 is usually too narrow, so it needn't be nearer the real one than the gap without."], "caution": "Some of these results are doubtful; see the notes after them.", "values": {"host_band_gap_eV": 2.17, "stable_charges": [3, -1], "further_charges_may_be_stable": true, "transition_levels": [{"charges": "+3/-1", "above_valence_band_eV": 1.11, "below_conduction_band_eV": 1.06}]}, "structure": {"cell": {"a": 9.333, "b": 3.903, "c": 13.11}, "sites": [["Bi", "4c", 0.0166, 0.25, 0.155], ["In", "4c", 0.1571, 0.25, 0.5428], ["S", "4c", 0.1605, 0.25, 0.9776], ["S", "4c", 0.3053, 0.25, 0.7095], ["S", "4c", 0.4965, 0.25, 0.1153]], "relaxed_in": "r²SCAN+rVV10", "starting_structure": "a calculated one from the Alexandria database"}, "ground_state": {"method": "r²SCAN+rVV10", "program": "our DFT code", "energy_above_hull_meV_per_atom": 0, "magnetic_order": "none"}, "notes_on_the_results": {"notes": ["VASP then ran HSE06 on six of the defect's structures and on the perfect cell, with the atoms held. Those are the states that were stable in r²SCAN or might become so, and the hybrid hasn't tested any other charge. The valence-band top is the perfect cell's highest level, moved by r²SCAN's step from its k-point to the true top, and the gap of 2.2 eV is HSE06's by our DFT code. These values leave out spin–orbit coupling, which narrows the ground state's gap by 0.32 eV.", "As the Fermi level rises through the gap, the defect's charge goes from +3 to −1. (+3/−1) lies 1.11 eV above the valence-band top and 1.06 eV below the conduction-band bottom. It takes more than one electron at once (negative U), and there the charge +2 lies 0.35 eV higher, +1 lies 0.21 eV higher and 0 lies 0.30 eV higher.", "Counting from the valence-band top, the study from r²SCAN+rVV10's energies, in the same gap, has (+3/−1) at 0.99 eV.", "At a charge of −1, it has 1 In at 2.17 Å and 2 Bi at 2.20 Å, where S had 1 In at 2.59 Å and 2 Bi at 2.66 Å, and lies 0.5 Å off the site. At a charge of +3, it has 1 S at 1.70 Å, 1 In at 2.28 Å and 2 Bi at 2.34 to 2.40 Å, where S had 1 In at 2.59 Å and 2 Bi at 2.66 Å, and lies 0.7 Å off the site, and one S atom has moved 3.0 Å towards the defect's site.", "At a charge of +2, HSE06 leaves a force of 0.8 eV/Å, net of any in the perfect cell, on an atom of a localised state that misses being stable by 0.35 eV, so that state might gain up to some tenths of an eV by relaxing.", "At a charge of +3 and −1 at least one starting structure didn't settle, or rearranged the whole cell, and is left out.", "No charge more positive than +3 was calculated, though it may reach one, so a level may be missing. Only the nearest neighbours are listed, so longer bonds may be left out.", "The remaining notes are on the crystal's structure and ground state.", "Learned potentials relaxed some other structures of this formula and put them higher, and DFT didn't calculate them, so one may still be lower."]}, "run_times": {"this_property": ["Our DFT code, r²SCAN single point, 2 runs (20 atoms): 10 s (20 k-points) and 20 s (84 k-points) on 4 vCPUs (AMD EPYC).", "Our DFT code, r²SCAN single point with band energies, 2 runs (20 atoms, 20 k-points): 10 s (bands at 32 k-points) and 13 s (bands at 67 k-points) on 16 vCPUs (AMD EPYC).", "Our DFT code, r²SCAN single point with band energies, 3 runs (20 atoms): from 15 s (20 k-points, bands at 10 k-points) to 16 s (20 k-points, bands at 17 k-points) on 4 vCPUs (AMD EPYC), summing to 46 s.", "Our DFT code, HSE06 single point with band energies (20 atoms, 24 k-points, bands at 3 k-points): 90 s on 32 vCPUs (AMD EPYC).", "Our DFT code, r²SCAN DFPT Γ-point phonons, permittivity and Born charges with their ground state (20 atoms, 36 k-points, further k-points of its own for the field's response): 70 s on 16 vCPUs (AMD EPYC).", "pydefect, finite-size charge corrections, 32 runs: 2 to 4 s each on 4 vCPUs (AMD EPYC), summing to 79 s.", "Its runs, timed or not, include those on the perfect crystal, and the semilocal search for the defect's structures."]}}